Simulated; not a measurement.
{"formula": "Sr3RhO6", "space_group": "R-3", "property": "orbital make-up of the electronic states", "method": {"name": "r²SCAN, with Löwdin's projections of the states", "program": "our DFT code", "known_error": "In our tests on 61 crystals, our DFT code and VASP agreed within 0.05 eV on a centre and 1 point on a share nine times in ten, but another choice of orbitals often changes a share by 10 to 60% of itself, and typically moves a centre by 0.1 eV, or by 0.3 for an early metal's d and 0.7 for a metal's p."}, "notes": ["Our DFT code projects the states on free atoms' orbitals, made orthogonal by Löwdin's method, and our own script averages over energy, so counts and shares are approximate.", "A shell's centre is the mean energy of the middle 80% of its filled states, over all its element's atoms, and its marks are the means around their 10% and 90% points. Its count includes its share of the bonds, so a formally empty shell has one too.", "What a shell has below the lowest energy that is counted, as in the 2s bands of N, O and F, is left out, so its count can be short.", "Energies are from the valence-band top, and states are counted down to −12 eV. A shell may have gaps between its marks, so its centre is a mean and needn't be a level. Weight in a distant band can pull a mark far out, and the centre too.", "The shares of the highest filled and the lowest empty state are means over any states that are degenerate with them. Those within 0.3 eV can differ, since a flatter band nearby can outweigh that state.", "The rest of the states lies in shells that aren't named, such as most elements' outer s, or in no orbital, as between the atoms. Most metals' empty p shells aren't projected on, so their neighbours' counts and shares take in part of that weight.", "The empty d shell of Sr is projected on for the shares, and not for the counts.", "The d shell of Sr is wide enough to take in part of the neighbours' states, so its weight in the filled states can be too high.", "The remaining notes are on the crystal's structure and ground state.", "r²SCAN can choose the wrong magnetic order, or give one to a crystal that really has none."], "caution": "The crystal's structure or ground state is in some doubt; see the notes after the results.", "structure": {"cell": {"a": 9.824, "c": 11.347}, "sites": [["Sr", "18f", 0.0419, 0.2702, 0.2023], ["Rh", "3a", 0, 0, 0], ["Rh", "3b", 0, 0, 0.5], ["O", "18f", 0.0252, 0.1766, 0.4055], ["O", "18f", 0.0267, 0.173, 0.9017]], "relaxed_in": "r²SCAN", "starting_structure": "a calculated one from the Alexandria database"}, "values": {"filled_shells": {"Rh 4d": {"electrons_per_atom": 6.4, "centre_eV": -4.62, "lower_mark_eV": -5.5, "upper_mark_eV": -1.2}, "O 2p": {"electrons_per_atom": 5.0, "centre_eV": -1.7, "lower_mark_eV": -4.5, "upper_mark_eV": -0.4}}, "shares_within_0.3_eV_of_the_valence_band_top_percent": {"O 2p": 85, "Rh 4d": 9, "Sr 4d": 3, "the rest": 3}, "shares_within_0.3_eV_of_the_conduction_band_bottom_percent": {"O 2p": 46, "Rh 4d": 45, "Sr 4d": 6, "the rest": 3}, "shares_of_the_highest_filled_state_percent": {"O 2p": 94, "Sr 4d": 2, "Rh 4d": 1, "the rest": 2}, "shares_of_the_lowest_empty_state_percent": {"Rh 4d": 47, "O 2p": 40, "Sr 4d": 9, "the rest": 3}}, "ground_state": {"method": "r²SCAN", "program": "our DFT code", "energy_above_hull_meV_per_atom": 45, "magnetic_order": "ferrimagnetic"}, "notes_on_the_results": {"notes": ["The remaining notes are on the crystal's structure and ground state.", "Without a U, the gap in r²SCAN of a compound with moments on an open d shell can be several times too narrow.", "The ground state leaves out spin–orbit coupling, which is strong on Rh, and can change or remove the moments, and with them the order and any gap."]}, "run_times": {"this_property": ["Our DFT code, r²SCAN single point with density of states, 2 runs (20 atoms, 5×5×5 k-mesh, 8×8×8 k-mesh for the density of states, spin-polarised): 46 to 56 s each on 16 vCPUs (AMD EPYC).", "Of these, the runs added for the analysis of the shells (methods run: r²SCAN) used 15 vCPU-minutes.", "Of these, the runs added for the analysis of the band edges (methods run: r²SCAN) used 12 vCPU-minutes.", "A calculation may also rest on runs that weren't added for it."]}}